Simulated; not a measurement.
{"formula": "NiVO4", "space_group": "Imma", "property": "orbital make-up of the electronic states", "method": {"name": "r²SCAN+U (U = 2.4 eV on Ni and 1 eV on V), with Löwdin's projections of the states", "program": "our DFT code", "known_error": "In our tests on eleven compounds of Cr to Ni, VASP's U, which acts on other orbitals than our DFT code's, gave the d states 1 to 9 points more of the valence edge, in one made the lowest empty state another band's, and moved the d states' centre up by up to 0.4 eV and the anion's p down by up to 0.6 in the five where those were compared, while another choice of orbitals often changes a share by 10 to 60% of itself."}, "notes": ["Our DFT code projects the states on free atoms' orbitals, made orthogonal by Löwdin's method, and our own script averages over energy, so counts and shares are approximate.", "A shell's centre is the mean energy of the middle 80% of its filled states, over all its element's atoms, and its marks are the means around their 10% and 90% points. Its count includes its share of the bonds, so a formally empty shell has one too.", "What a shell has below the lowest energy that is counted, as in the 2s bands of N, O and F, is left out, so its count can be short.", "Energies are from the valence-band top, and states are counted down to −12 eV. A shell may have gaps between its marks, so its centre is a mean and needn't be a level. Weight in a distant band can pull a mark far out, and the centre too.", "The U lowers the filled states of the shell that it acts on and raises the empty ones, so these figures depend on its size.", "The shares of the highest filled and the lowest empty state are means over any states that are degenerate with them. Those within 0.3 eV can differ, since a flatter band nearby can outweigh that state.", "The rest of the states lies in shells that aren't named, such as most elements' outer s, or in no orbital, as between the atoms. Most metals' empty p shells aren't projected on, so their neighbours' counts and shares take in part of that weight.", "The remaining notes are on the crystal's structure and ground state.", "In our tests on oxides, the gap in r²SCAN with a U missed measured ones by 0.5 eV on average, and was about as often too wide as too narrow.", "r²SCAN+U can choose the wrong magnetic order, or give one to a crystal that really has none."], "caution": "The crystal's structure or ground state is in some doubt; see the notes after the results.", "values": {"filled_shells": {"Ni 3d": {"electrons_per_atom": 8.0, "centre_eV": -3.7, "lower_mark_eV": -5.9, "upper_mark_eV": -1.5}, "V 3d": {"electrons_per_atom": 2.9, "centre_eV": -4.02, "lower_mark_eV": -6.0, "upper_mark_eV": -1.9}, "O 2p": {"electrons_per_atom": 4.8, "centre_eV": -3.28, "lower_mark_eV": -5.8, "upper_mark_eV": -0.9}}, "shares_within_0.3_eV_of_the_valence_band_top_percent": {"O 2p": 85, "Ni 3d": 14, "V 3d": 1, "the rest": 1}, "shares_within_0.3_eV_of_the_conduction_band_bottom_percent": {"O 2p": 46, "Ni 3d": 37, "V 3d": 13, "the rest": 5}, "shares_of_the_highest_filled_state_percent": {"O 2p": 91, "Ni 3d": 8, "the rest": 1}, "shares_of_the_lowest_empty_state_percent": {"O 2p": 40, "Ni 3d": 36, "V 3d": 19, "the rest": 4}}, "structure": {"cell": {"a": 5.715, "b": 6.108, "c": 6.813}, "sites": [["Ni", "4c", 0.25, 0.25, 0.25], ["V", "4e", 0, 0.25, 0.7084], ["O", "8h", 0, 0.052, 0.2369], ["O", "8i", 0.2365, 0.25, 0.5621]], "relaxed_in": "r²SCAN+U (U = 2.4 eV on Ni and 1 eV on V)", "starting_structure": "a calculated one from the Alexandria database"}, "ground_state": {"method": "r²SCAN+U", "program": "our DFT code", "energy_above_hull_meV_per_atom": 128, "magnetic_order": "antiferromagnetic"}, "notes_on_the_results": {"notes": ["The remaining notes are on the crystal's structure and ground state.", "The electrons with a U may settle in several states, and this is the lowest that a search found in this cell."]}, "run_times": {"this_property": ["Our DFT code, r²SCAN+U single point with density of states (24 atoms, 144 k-points, 864-point k-mesh for the density of states, spin-polarised): 82 s on 16 vCPUs (Intel Xeon)."]}}